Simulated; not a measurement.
{"formula": "Ca8Zn3CoSi8O28", "space_group": "P-4", "property": "band gap", "method": {"name": "HSE06, without phonons or spin–orbit coupling", "program": "dft", "known_error": "In our tests on 44 magnetic insulators of 3d metals, HSE06 missed the measured gap, mostly an edge of absorption, by 0.7 eV on average, and was usually too wide."}, "notes": ["Whether the gap is direct is left open, since the calculated cell is nearly 2 copies of a smaller one, whose bands it folds together.", "Excitations within a partly filled d shell can absorb light far below this gap.", "The remaining notes are on the crystal's structure and ground state.", "r²SCAN+U can choose the wrong magnetic order, or give one to a crystal that really has none."], "caution": "The crystal's structure or ground state is in some doubt; see the notes after the results.", "values": {"band_gap_eV": 4.45, "gap_type": null, "least_direct_gap_eV": null, "sizes_of_the_largest_moments_within_atomic_spheres_μB": {"Co": 2.51}}, "structure": {"cell": {"a": 11.052, "c": 4.994}, "sites": [["Ca", "4h", 0.0815, 0.2501, 0.4963], ["Ca", "4h", 0.2497, 0.5818, 0.5017], ["Zn", "1a", 0, 0, 0], ["Zn", "2g", 0, 0.5, -0.0006], ["Co", "1c", 0.5, 0.5, 0], ["Si", "4h", 0.1089, 0.7501, 0.0656], ["Si", "4h", 0.2494, 0.3908, 0.9316], ["O", "4h", 0.0519, 0.6336, 0.2196], ["O", "4h", 0.0506, 0.8659, 0.2197], ["O", "4h", 0.1085, 0.75, 0.7457], ["O", "4h", 0.1331, 0.4483, 0.7777], ["O", "4h", 0.2489, 0.2496, 0.8163], ["O", "4h", 0.2501, 0.3924, 0.2514], ["O", "4h", 0.3655, 0.4476, 0.7761]], "relaxed_in": "r²SCAN+U (U = 2.3 eV on Co)", "starting_structure": "a calculated one from the Materials Project"}, "ground_state": {"method": "r²SCAN+U", "program": "dft", "energy_above_hull_meV_per_atom": 9, "band_gap_eV": 3.65, "magnetic_order": "ferromagnetic", "kind_of_order_is_decided_in_this_method": false}, "notes_on_the_results": {"notes": ["The remaining notes are on the crystal's structure and ground state.", "The magnetic order is undecided, since the lowest states are too close to rank with confidence."]}, "run_times": {"this_property": ["HSE06 single point with band energies (48 atoms, 8 k-points, bands at 2 k-points, spin-polarised): 2.2 min on 16 vCPUs (AMD EPYC)."]}}